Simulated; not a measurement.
{"formula": "Li2CdSn", "space_group": "F-43m", "property": "Seebeck coefficient against doping and temperature", "of": {"carriers": "electrons"}, "method": {"name": "Boltzmann equation at a constant relaxation time, on r²SCAN's bands with spin–orbit coupling", "program": "The DFT code and BoltzTraP2 26.3.1", "known_error": "In our tests on six undoped semimetals at 300 K, it had the wrong sign in four, and missed the measured coefficients by 9 to 177 μV/K. In later tests with the DFT code on ScAs and WSi₂, whose bands overlap by over 1 eV, it had the right signs, and missed their small coefficients by up to 7 μV/K. Our only test on a doped crystal whose bands overlap by over 0.1 eV in r²SCAN was Cu₃SbSe₄, which is really a semiconductor, and there it missed measured coefficients by up to 340 μV/K."}, "notes": ["BoltzTraP2 interpolated the bands from 606 k-points that symmetry leaves distinct, and misses further points near the edges by about 1 meV.", "Each mass is that of one parabolic band with as many electrons and the same conductivity or Seebeck coefficient. Those are of the electrons alone, and count the undoped crystal's own among them.", "While one sign of carrier conducts, the coefficient depends on how the relaxation time changes with energy, and not on its length. The second set of values has scattering in proportion to the density of states, which in doped crystals missed measurements by more, nearly always falling short, and sometimes had the wrong sign. Among undoped semimetals it had the measured sign in CoSi, NbP, NbAs, TaAs and ScAs, but on r²SCAN's bands not in Fe₂VAl.", "Doping only moves the Fermi level in the static crystal's bands, which is crude at 10²¹ per cm³. Phonon drag and polarons are left out, and whether the crystal can be so doped or so heated isn't calculated."], "caution": "Some of these results are doubtful; see the notes after them.", "structure": {"cell": {"a": 6.768}, "sites": [["Li", "4a", 0, 0, 0], ["Li", "4c", 0.25, 0.25, 0.25], ["Cd", "4b", 0.5, 0.5, 0.5], ["Sn", "4d", 0.75, 0.75, 0.75]], "relaxed_in": "r²SCAN", "starting_structure": "a calculated one from the Materials Cloud three-dimensional crystals database, as copied in the data set Massive Atomic Diversity"}, "values": {"net_doping_per_cm3": [1e+18, 1e+19, 1e+20, 1e+21], "seebeck_coefficient_microvolt_per_K": {"300 K": [22, 19, -12, -63], "600 K": [33, 29, -11, -110], "900 K": [26, 23, -13, -141]}, "seebeck_coefficient_with_scattering_by_density_of_states_microvolt_per_K": {"300 K": [64, 62, 34, -24], "600 K": [84, 84, 76, -32], "900 K": [85, 85, 85, -11]}, "conductivity_over_relaxation_time_1e18_per_ohm_m_s": {"300 K": [17, 17, 17, 66], "600 K": [24, 24, 23, 68], "900 K": [34, 34, 33, 73]}, "undoped_seebeck_coefficient_microvolt_per_K": {"300 K": 23, "600 K": 33, "900 K": 27}, "undoped_seebeck_coefficient_with_scattering_by_density_of_states_microvolt_per_K": {"300 K": 65, "600 K": 84, "900 K": 85}, "undoped_conductivity_over_relaxation_time_1e18_per_ohm_m_s": {"300 K": 17, "600 K": 24, "900 K": 34}, "undoped_carriers_of_each_sign_per_cm3": {"300 K": 6.6e+19, "600 K": 9.6e+19, "900 K": 1.4e+20}, "fermi_level_above_the_conduction_band_bottom_eV": {"300 K": [0.06, 0.06, 0.1, 0.3], "600 K": [0.04, 0.05, 0.08, 0.28], "900 K": [0.02, 0.02, 0.06, 0.25]}, "conductivity_mass_in_electron_masses": {"300 K": [0.39, 0.39, 0.41, 0.43], "600 K": [0.42, 0.42, 0.42, 0.42], "900 K": [0.42, 0.42, 0.42, 0.41]}, "seebeck_mass_in_electron_masses": {"300 K": [0.9, 0.9, 0.95, 2.1], "600 K": [1.2, 1.2, 1.3, 2.1], "900 K": [1.6, 1.6, 1.7, 2.2]}, "highest_power_factor_over_relaxation_time_1e10_W_per_m_K2_s": {"300 K": 26, "600 K": 83, "900 K": 140}, "doping_at_that_power_factor_per_cm3": {"300 K": 1e+21, "600 K": 1e+21, "900 K": 1e+21}, "seebeck_coefficient_at_that_power_factor_microvolt_per_K": {"300 K": -63, "600 K": -110, "900 K": -141}, "overlap_of_these_bands_eV": 0.24}, "ground_state": {"method": "r²SCAN", "program": "dft", "energy_above_hull_meV_per_atom": 0, "magnetic_order": "none"}, "notes_on_the_results": {"notes": ["The undoped crystal's own electrons and holes change the coefficient by 10 μV/K or more up to 10²⁰ per cm³ at 300 K, up to 10²⁰ at 600 K and up to 10²¹ at 900 K, and the second set's often at heavier doping and lower temperature too. Those values, of which some even have their sign reversed, hang on the overlap, and on giving electrons and holes the same relaxation time. r²SCAN can close a real gap. HSE06 gives these bands no gap.", "The bands have an overlap of 0.24 eV, against an overlap of 0.09 eV without spin–orbit coupling. A narrow gap or an overlap can change much with the method, and these results with it.", "Within 0.3 eV of their bottom, the conduction bands have minima at X (3 valleys) and at L (4 valleys, 0.24 eV higher). Valleys with a barrier of under 15 meV between them count as one.", "If the real crystal has a gap, even HSE06 may leave it too narrow or closed, since the structure was relaxed without one, which can move the bonds that set it.", "The undoped values hang on the overlap, and the coefficient above all on the assumption that electrons and holes have the same relaxation time.", "The highest power factor is sought among the dopings of 10¹⁷ to 10²¹ per cm³ that give the coefficient the carriers' own sign, and leave the Fermi level within 0.5 eV of the overlap. At 300, 600 and 900 K it is still rising at one of those limits. At 300 K its coefficient is under 100 μV/K in size, so the carriers' own conduction of heat would leave a poor thermoelectric.", "The remaining notes are on the crystal's structure and ground state.", "Learned potentials relaxed some other structures of this formula and put them higher, and DFT didn't calculate them, so one may still be lower.", "The ground state's bands, in r²SCAN, touch or overlap only slightly, and that functional can close a real gap."]}, "run_times": {"this_property": ["r²SCAN+SOC single point with band energies (4 atoms, 9×9×9 k-mesh, bands at 29 k-points): 12 s on 4 vCPUs (AMD EPYC).", "r²SCAN+SOC single point with band energies, 3 runs (4 atoms, 9×9×9 k-mesh): from 10 s (bands at 132 k-points) to 14 s (bands at 237 k-points) on 16 vCPUs (AMD EPYC), summing to 34 s.", "BoltzTraP2, band interpolation and Boltzmann transport (4 atoms, 12 bands, 606 irreducible k-points): 33 s on 4 vCPUs (AMD EPYC).", "BoltzTraP2, band interpolation and search for valleys (4 atoms, 12 bands, 606 irreducible k-points): 35 s on 4 vCPUs (AMD EPYC).", "Together these used 14 vCPU-minutes."]}}